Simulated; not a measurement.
{"material": "Os(0001) on Sc₂Si₂O₇(111) (thortveitite structure)", "family": "metal films on oxides and halides", "design": {"metal": "Os(0001)", "substrate": "Sc2Si2O7(111)"}, "interface": "Os(0001) on Sc₂Si₂O₇(111) (thortveitite structure)", "metal_structure": "hcp", "model": "A clean film on a clean face, at 0 K. It is strained to a common cell with at least six of its atoms to a layer, and never to a smaller one or a multiple of that, even where the two lattices match, so it usually meets the face at many different sites. The work of adhesion is the work to part them, or twice the metal's surface energy if that is less. The contact angle follows from it by the Young–Dupré equation.", "method": "r²SCAN+rVV10 with PAW at 450 eV, in the DFT code. The learned potential PET-MAD searched for the face's reconstruction and the film's placing, and DFT relaxed the lowest that it found, with the ceramic's lower half held and the film's outer layers rigid. There is no dipole correction. Each material's crystal and surface energy, and an insulator's band edges, were calculated once beforehand, and aren't among this design's timed runs.", "check_against_measurements": {"summary": "The work of adhesion was compared with published wetting, mostly read at second hand (Harding 1970, Ogino 1973, Li 1992, Gladkikh 2015, and others). Nearly all is of liquid drops, whose works were divided by 0.78, the median ratio of the liquids' measured tensions to the calculated surface energies. On 46 pairs, changes were 0.73 J/m² off, against 0.84 for predicting none, but changes of substrate alone were no better than predicting none, and Fe, Co and Ni on silica came out about 1 J/m² too low. So the least change is supported only for a change of metal. A single contact angle, fitted to all pairs, does better, at 0.60. Pairs that reacted in the laboratory were left out, though some are allowed here, such as Ti on MgO. The angle was not scored, and the height and the barrier are unchecked. Three pairs that were found later, on Y₂O₃ and BaTiO₃, were missed by 0.4 to 0.6 J/m², and leave those figures nearly as they are. Only 16 of the listed crystals were compared, so the rest are unchecked, as are films of Sb, Bi and compounds.", "properties": {"work of adhesion": {"bar": "missed, with an error in a change of 0.73 J/m² where at most 0.45 was allowed, and 73% of signs right where 80% were needed", "least_change_taken_as_resolved": "0.8 J/m²"}}, "failed": {"a work of adhesion's change between two substrates": "an error in a change of 0.68 J/m², against a bar of 0.45 and 0.60 for predicting no change"}}, "work_of_adhesion_J_per_m2": 1.43, "work_to_part_J_per_m2": 1.43, "work_to_part_before_sides_relax_J_per_m2": 3.13, "work_to_part_by_PET_MAD_J_per_m2": 0.9, "given_back_as_sides_relax_J_per_m2": {"film": 0.09, "ceramic": 1.61}, "contact_angle_degrees": 127, "metal_surface_energy_J_per_m2": 3.64, "ceramic_surface_energy_mean_of_both_faces_J_per_m2": 1.45, "first_layer_above_highest_ceramic_atom_angstrom": 1.88, "first_layer_to_nearest_ceramic_atom": {"Os–O": {"least_angstrom": 1.94, "mean_angstrom": 2.55, "film_atoms": 18, "film_atoms_near_the_least": 6, "near_means_within_angstrom": 0.35}, "Os–Sc": {"least_angstrom": 2.85, "mean_angstrom": 3.48, "film_atoms": 18, "film_atoms_near_the_least": 8, "near_means_within_angstrom": 0.35}, "Os–Si": {"least_angstrom": 2.4, "mean_angstrom": 3.2, "film_atoms": 18, "film_atoms_near_the_least": 3, "near_means_within_angstrom": 0.35}}, "in_the_top_angstrom_of_a_cell_of_the_bare_face": "4 O, 1 Sc and 1 Si", "area_angstrom2": 120.5, "film_principal_strains": [0.0658, -0.027], "angle_as_laid_between_film_shortest_in_plane_bond_and_face_shortest_repeat_degrees": 0.0, "k_mesh": [5, 1, 1], "electron_barrier_with_HSE06_edges_eV": 2.41, "ceramic_HSE06_gap_on_its_mesh_eV": 6.42, "barrier_range_over_the_middle_atoms_eV": 0.97, "barrier_definition": "The bulk's HSE06 conduction edge, lined up on the electrostatic potential at the slab's middle atoms, less the slab's r²SCAN+rVV10 Fermi level. The range is the span of those atoms' line-ups. That span is between single sites of a thin, relaxed slab, and isn't the mean's error. In 173 test designs the innermost atoms alone moved the mean by at most about 0.25 eV.", "bulk_HSE06_and_r2SCAN_edges_seconds_on_16_CPUs": 15, "crystals": ["Sc₂Si₂O₇ is indexed in C2/m, with a = 6.503 Å, b = 8.477 Å, c = 4.677 Å, β = 102.8°, as DFT relaxed it. It started from the Crystallography Open Database's entry 1528085, which PET-MAD relaxed first."], "structure_relaxed_by_PET_MAD": {"cell_angstrom": [[5.342, 0.0, 0.0], [-2.266, 22.561, 0.0], [0.0, 0.0, 27.607]], "elements": ["O", "O", "O", "O", "O", "O", "Sc", "Sc", "Sc", "Si", "Si", "Si", "O", "O", "O", "O", "O", "O", "O", "O", "O", "Si", "Si", "Si", "Sc", "Sc", "Sc", "O", "O", "O", "O", "O", "O", "O", "O", "O", "O", "O", "O", "Sc", "Sc", "Sc", "Si", "Si", "Si", "O", "O", "O", "O", "O", "O", "O", "O", "O", "Si", "Si", "Si", "Sc", "Sc", "Sc", "O", "O", "O", "O", "O", "O", "O", "O", "O", "O", "O", "O", "Sc", "Sc", "Sc", "Si", "Si", "Si", "O", "O", "O", "O", "O", "O", "O", "O", "O", "Si", "Si", "Si", "Sc", "Sc", "Sc", "O", "O", "O", "O", "O", "O", "Os", "Os", "Os", "Os", "Os", "Os", "Os", "Os", "Os", "Os", "Os", "Os", "Os", "Os", "Os", "Os", "Os", "Os", "Os", "Os", "Os", "Os", "Os", "Os", "Os", "Os", "Os", "Os", "Os", "Os", "Os", "Os", "Os", "Os", "Os", "Os", "Os", "Os", "Os", "Os", "Os", "Os", "Os", "Os", "Os", "Os", "Os", "Os", "Os", "Os", "Os", "Os", "Os", "Os", "Os", "Os", "Os", "Os", "Os", "Os", "Os", "Os", "Os", "Os", "Os", "Os", "Os", "Os", "Os", "Os", "Os", "Os"], "positions_angstrom": [[1.073, 7.024, 5.5], [0.318, 14.544, 5.5], [-0.438, 22.064, 5.5], [0.232, 3.63, 5.749], [-0.524, 11.15, 5.749], [-1.279, 18.67, 5.749], [1.671, 4.913, 6.073], [0.916, 12.433, 6.073], [0.16, 19.953, 6.073], [2.969, 0.264, 6.412], [2.214, 7.785, 6.412], [1.458, 15.305, 6.412], [3.117, 6.454, 6.745], [2.362, 13.975, 6.745], [1.606, 21.495, 6.745], [4.245, 1.321, 6.229], [3.49, 8.841, 6.229], [2.735, 16.361, 6.229], [3.025, 3.629, 6.473], [2.27, 11.149, 6.473], [1.514, 18.669, 6.473], [4.458, 2.968, 6.692], [3.702, 10.488, 6.692], [2.947, 18.008, 6.692], [-0.407, 7.149, 7.118], [-1.162, 14.669, 7.118], [-1.918, 22.189, 7.118], [1.961, 0.955, 7.489], [1.205, 8.476, 7.489], [0.45, 15.996, 7.489], [0.692, 5.547, 7.778], [-0.064, 13.067, 7.778], [-0.819, 20.587, 7.778], [4.944, 2.961, 8.274], [4.188, 10.481, 8.274], [3.433, 18.001, 8.274], [5.195, 0.275, 9.023], [4.439, 7.796, 9.023], [3.684, 15.316, 9.023], [1.249, 1.953, 9.075], [0.494, 9.473, 9.075], [-0.262, 16.993, 9.075], [1.313, 5.262, 9.255], [0.558, 12.782, 9.255], [-0.198, 20.302, 9.255], [2.206, 3.898, 9.331], [1.45, 11.418, 9.331], [0.695, 18.939, 9.331], [2.259, 6.495, 9.672], [1.504, 14.016, 9.672], [0.748, 21.536, 9.672], [3.094, 1.538, 10.02], [2.342, 9.071, 10.15], [1.565, 16.572, 10.192], [3.988, 0.188, 10.068], [3.235, 7.7, 10.083], [2.483, 15.221, 10.086], [3.976, 3.419, 10.194], [3.251, 10.999, 10.204], [2.469, 18.518, 10.237], [0.014, 5.092, 10.245], [-0.69, 12.637, 10.302], [-1.47, 20.14, 10.272], [0.296, 2.299, 10.948], [-0.43, 9.888, 11.001], [-1.205, 17.383, 11.037], [3.876, 7.348, 11.531], [3.087, 14.821, 11.521], [2.346, 22.378, 11.517], [3.392, 4.345, 12.061], [2.791, 11.922, 12.15], [1.9, 19.486, 12.058], [-0.36, 5.689, 12.154], [-0.942, 13.281, 12.292], [-1.752, 20.814, 12.195], [0.929, 2.345, 12.454], [-0.038, 9.896, 12.582], [-0.921, 17.488, 12.653], [2.387, 1.728, 12.595], [1.313, 9.203, 13.074], [0.207, 16.537, 13.328], [0.933, 3.954, 12.8], [0.247, 11.494, 12.953], [-0.544, 19.08, 12.88], [1.461, 6.276, 12.775], [1.072, 13.67, 13.369], [-0.015, 21.371, 13.303], [2.329, 4.888, 13.257], [1.774, 12.126, 13.462], [0.953, 19.912, 13.397], [3.666, 0.43, 13.248], [2.731, 7.866, 13.184], [2.032, 15.469, 13.181], [5.346, 1.602, 13.577], [4.124, 9.324, 13.528], [3.027, 17.179, 13.474], [3.671, 6.055, 13.798], [3.719, 14.313, 13.782], [2.392, 21.185, 13.764], [1.572, 41.796, 15.766], [1.68, 36.772, 15.693], [3.096, 39.195, 15.632], [4.21, 41.763, 15.713], [1.926, 31.744, 15.648], [3.14, 34.197, 15.738], [4.322, 36.667, 15.691], [0.415, 39.411, 15.63], [2.171, 26.688, 15.76], [3.46, 29.267, 15.731], [4.583, 31.772, 15.679], [0.436, 34.258, 15.648], [2.443, 21.567, 15.736], [3.523, 24.201, 15.659], [4.871, 26.754, 15.636], [0.833, 29.117, 15.74], [5.096, 21.724, 15.638], [0.842, 24.375, 15.738], [1.683, 40.096, 17.777], [1.813, 35.113, 17.788], [3.052, 37.623, 17.757], [4.337, 40.069, 17.775], [2.053, 30.11, 17.775], [3.254, 32.579, 17.785], [4.497, 35.082, 17.789], [0.371, 37.643, 17.743], [2.245, 25.092, 17.792], [3.494, 27.61, 17.806], [4.724, 30.109, 17.776], [0.587, 32.596, 17.77], [0.195, 42.601, 17.819], [3.72, 22.56, 17.753], [4.883, 25.077, 17.817], [0.804, 27.539, 17.8], [2.869, 42.681, 17.803], [1.035, 22.578, 17.756], [1.549, 41.775, 19.952], [1.756, 36.761, 19.952], [2.988, 39.268, 19.952], [4.22, 41.775, 19.952], [1.963, 31.748, 19.952], [3.195, 34.254, 19.952], [4.427, 36.761, 19.952], [0.317, 39.268, 19.952], [2.17, 26.734, 19.952], [3.402, 29.241, 19.952], [4.634, 31.748, 19.952], [0.524, 34.254, 19.952], [2.377, 21.721, 19.952], [3.609, 24.228, 19.952], [4.841, 26.734, 19.952], [0.731, 29.241, 19.952], [5.048, 21.721, 19.952], [0.938, 24.228, 19.952], [1.618, 40.103, 22.107], [1.825, 35.09, 22.107], [3.057, 37.597, 22.107], [4.289, 40.103, 22.107], [2.032, 30.076, 22.107], [3.264, 32.583, 22.107], [4.496, 35.09, 22.107], [0.386, 37.597, 22.107], [2.239, 25.063, 22.107], [3.471, 27.57, 22.107], [4.703, 30.076, 22.107], [0.593, 32.583, 22.107], [0.179, 42.61, 22.107], [3.678, 22.556, 22.107], [4.91, 25.063, 22.107], [0.8, 27.57, 22.107], [2.85, 42.61, 22.107], [1.007, 22.556, 22.107]]}, "structure_relaxed_by_DFT": {"cell_angstrom": [[5.342, 0.0, 0.0], [-2.266, 22.561, 0.0], [0.0, 0.0, 27.607]], "elements": ["O", "O", "O", "O", "O", "O", "Sc", "Sc", "Sc", "Si", "Si", "Si", "O", "O", "O", "O", "O", "O", "O", "O", "O", "Si", "Si", "Si", "Sc", "Sc", "Sc", "O", "O", "O", "O", "O", "O", "O", "O", "O", "O", "O", "O", "Sc", "Sc", "Sc", "Si", "Si", "Si", "O", "O", "O", "O", "O", "O", "O", "O", "O", "Si", "Si", "Si", "Sc", "Sc", "Sc", "O", "O", "O", "O", "O", "O", "O", "O", "O", "O", "O", "O", "Sc", "Sc", "Sc", "Si", "Si", "Si", "O", "O", "O", "O", "O", "O", "O", "O", "O", "Si", "Si", "Si", "Sc", "Sc", "Sc", "O", "O", "O", "O", "O", "O", "Os", "Os", "Os", "Os", "Os", "Os", "Os", "Os", "Os", "Os", "Os", "Os", "Os", "Os", "Os", "Os", "Os", "Os", "Os", "Os", "Os", "Os", "Os", "Os", "Os", "Os", "Os", "Os", "Os", "Os", "Os", "Os", "Os", "Os", "Os", "Os", "Os", "Os", "Os", "Os", "Os", "Os", "Os", "Os", "Os", "Os", "Os", "Os", "Os", "Os", "Os", "Os", "Os", "Os", "Os", "Os", "Os", "Os", "Os", "Os", "Os", "Os", "Os", "Os", "Os", "Os", "Os", "Os", "Os", "Os", "Os", "Os"], "positions_angstrom": [[1.073, 7.024, 5.5], [0.318, 14.544, 5.5], [-0.438, 22.064, 5.5], [0.232, 3.63, 5.749], [-0.524, 11.15, 5.749], [-1.279, 18.67, 5.749], [1.671, 4.913, 6.073], [0.916, 12.433, 6.073], [0.16, 19.953, 6.073], [2.969, 0.264, 6.412], [2.214, 7.785, 6.412], [1.458, 15.305, 6.412], [3.117, 6.454, 6.745], [2.362, 13.975, 6.745], [1.606, 21.495, 6.745], [4.245, 1.321, 6.229], [3.49, 8.841, 6.229], [2.735, 16.361, 6.229], [3.025, 3.629, 6.473], [2.27, 11.149, 6.473], [1.514, 18.669, 6.473], [4.458, 2.968, 6.692], [3.702, 10.488, 6.692], [2.947, 18.008, 6.692], [-0.407, 7.149, 7.118], [-1.162, 14.669, 7.118], [-1.918, 22.189, 7.118], [1.961, 0.955, 7.489], [1.205, 8.476, 7.489], [0.45, 15.996, 7.489], [0.692, 5.547, 7.778], [-0.064, 13.067, 7.778], [-0.819, 20.587, 7.778], [4.944, 2.961, 8.274], [4.188, 10.481, 8.274], [3.433, 18.001, 8.274], [5.195, 0.275, 9.023], [4.439, 7.796, 9.023], [3.684, 15.316, 9.023], [1.249, 1.953, 9.075], [0.494, 9.473, 9.075], [-0.262, 16.993, 9.075], [1.313, 5.262, 9.255], [0.558, 12.782, 9.255], [-0.198, 20.302, 9.255], [2.206, 3.898, 9.331], [1.45, 11.418, 9.331], [0.695, 18.939, 9.331], [2.259, 6.495, 9.672], [1.504, 14.016, 9.672], [0.748, 21.536, 9.672], [3.093, 1.539, 9.975], [2.352, 9.07, 10.167], [1.566, 16.572, 10.189], [3.985, 0.193, 10.064], [3.239, 7.695, 10.092], [2.482, 15.222, 10.084], [3.97, 3.416, 10.211], [3.255, 11.006, 10.24], [2.468, 18.533, 10.262], [0.001, 5.097, 10.218], [-0.689, 12.628, 10.297], [-1.476, 20.143, 10.261], [0.275, 2.273, 10.912], [-0.379, 9.89, 11.037], [-1.199, 17.39, 11.031], [3.892, 7.344, 11.527], [3.103, 14.819, 11.505], [2.345, 22.385, 11.505], [3.384, 4.355, 12.022], [2.774, 11.926, 12.114], [1.879, 19.5, 12.031], [-0.354, 5.67, 12.143], [-0.923, 13.296, 12.306], [-1.749, 20.838, 12.191], [0.942, 2.339, 12.401], [-0.027, 9.887, 12.63], [-0.915, 17.505, 12.648], [2.411, 1.738, 12.491], [1.301, 9.195, 13.225], [0.224, 16.556, 13.31], [0.92, 3.952, 12.701], [0.237, 11.487, 13.038], [-0.575, 19.104, 12.895], [1.463, 6.269, 12.766], [1.083, 13.68, 13.345], [-0.012, 21.398, 13.278], [2.315, 4.853, 13.243], [1.801, 12.138, 13.452], [0.963, 19.939, 13.392], [3.677, 0.466, 13.232], [2.74, 7.832, 13.176], [2.05, 15.478, 13.146], [5.387, 1.59, 13.536], [4.096, 9.314, 13.515], [3.036, 17.183, 13.464], [3.706, 6.046, 13.78], [3.738, 14.352, 13.743], [2.388, 21.203, 13.733], [1.576, 41.789, 15.718], [1.682, 36.775, 15.671], [3.081, 39.214, 15.61], [4.223, 41.765, 15.7], [1.914, 31.738, 15.636], [3.134, 34.195, 15.688], [4.324, 36.675, 15.65], [0.402, 39.407, 15.614], [2.188, 26.708, 15.72], [3.443, 29.258, 15.68], [4.565, 31.806, 15.61], [0.446, 34.268, 15.633], [2.439, 21.579, 15.715], [3.564, 24.207, 15.623], [4.903, 26.721, 15.621], [0.839, 29.09, 15.709], [5.085, 21.744, 15.61], [0.869, 24.352, 15.7], [1.685, 40.108, 17.709], [1.82, 35.12, 17.727], [3.047, 37.622, 17.704], [4.336, 40.086, 17.721], [2.056, 30.1, 17.717], [3.255, 32.583, 17.714], [4.507, 35.091, 17.724], [0.379, 37.631, 17.695], [2.262, 25.084, 17.719], [3.508, 27.618, 17.742], [4.73, 30.104, 17.694], [0.588, 32.602, 17.706], [0.198, 42.602, 17.76], [3.714, 22.573, 17.702], [4.909, 25.074, 17.764], [0.81, 27.542, 17.753], [2.879, 42.672, 17.739], [1.035, 22.589, 17.702], [1.552, 41.771, 19.848], [1.759, 36.758, 19.848], [2.991, 39.264, 19.848], [4.223, 41.771, 19.848], [1.965, 31.744, 19.848], [3.198, 34.251, 19.848], [4.43, 36.758, 19.848], [0.32, 39.264, 19.848], [2.172, 26.731, 19.848], [3.404, 29.237, 19.848], [4.636, 31.744, 19.848], [0.526, 34.251, 19.848], [2.379, 21.717, 19.848], [3.611, 24.224, 19.848], [4.843, 26.731, 19.848], [0.733, 29.237, 19.848], [5.05, 21.717, 19.848], [0.94, 24.224, 19.848], [1.621, 40.1, 22.003], [1.828, 35.086, 22.003], [3.06, 37.593, 22.003], [4.292, 40.1, 22.003], [2.034, 30.073, 22.003], [3.266, 32.58, 22.003], [4.498, 35.086, 22.003], [0.389, 37.593, 22.003], [2.241, 25.059, 22.003], [3.473, 27.566, 22.003], [4.705, 30.073, 22.003], [0.596, 32.58, 22.003], [0.182, 42.606, 22.003], [3.68, 22.553, 22.003], [4.912, 25.059, 22.003], [0.802, 27.566, 22.003], [2.853, 42.606, 22.003], [1.009, 22.553, 22.003]]}, "run_times": ["search of a film's placings with PET-MAD (171 atoms): 371 s on 16 vCPUs (AMD EPYC).", "r²SCAN+rVV10 relaxation of a slab, 6 runs (72 to 171 atoms): 50 to 818 s each on 16 vCPUs (AMD EPYC, Intel Xeon).", "r²SCAN+rVV10 levels of a slab (171 atoms): 111 s on 16 vCPUs (AMD EPYC)."]}